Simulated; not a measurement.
{"formula": "Ti3CoTe", "space_group": "P2_1/m", "property": "magnetic ordering temperature, exchange couplings and magnons", "method": {"name": "r²SCAN linear response, with a classical Monte Carlo", "program": "The DFT code and UppASD 6.0.2"}, "notes": ["The spins are turned slightly, with all the electrons free to relax, and the energy is mapped on E = −Σ J e·e over pairs of unit vectors, so a positive J favours parallel spins.", "The model leaves out anisotropy, which can hold a collinear order against a small gain.", "The Curie–Weiss temperature is much rougher than an ordering temperature, and can have the wrong sign where couplings compete.", "A coupling's neighbours are the number of such pairs that an atom of its first site has, on average.", "An element's sites are numbered as they come in the structure.", "The values leave out spin–orbit coupling."], "caution": "Some of these results are doubtful; see the notes after them.", "values": {"curie_temperature_K": null, "mean_field_temperature_K": 96, "curie_weiss_temperature_K": 96, "model_keeps_the_order": false, "magnon_bandwidth_meV": null, "mean_spins_with_what_they_induce_μB": {"Ti3": 0.51}, "chief_couplings": [{"pair": "Ti3–Ti3", "distance_Å": 3.75, "neighbours": 2, "J_meV": 0.17}, {"pair": "Ti3–Ti3", "distance_Å": 3.89, "neighbours": 2, "J_meV": -0.31}, {"pair": "Ti3–Ti3", "distance_Å": 4.45, "neighbours": 2, "J_meV": 9.2}, {"pair": "Ti3–Ti3", "distance_Å": 5.62, "neighbours": 2, "J_meV": -0.5}, {"pair": "Ti3–Ti3", "distance_Å": 6.92, "neighbours": 2, "J_meV": 1.2}, {"pair": "Ti3–Ti3", "distance_Å": 8.52, "neighbours": 4, "J_meV": 0.38}]}, "structure": {"cell": {"a": 7.041, "b": 3.753, "c": 7.136, "beta": 114.65}, "sites": [["Ti", "2e", 0.0241, 0.25, 0.2113], ["Ti", "2e", 0.3254, 0.25, 0.9145], ["Ti", "2e", 0.6877, 0.25, 0.408], ["Co", "2e", 0.0843, 0.25, 0.5948], ["Te", "2e", 0.6719, 0.25, 0.7993]], "relaxed_in": "r²SCAN", "starting_structure": "a calculated one from the Alexandria database"}, "ground_state": {"method": "r²SCAN", "program": "dft", "energy_above_hull_meV_per_atom": 125, "magnetic_order": "ferromagnetic", "kind_of_order_is_decided_in_this_method": false}, "notes_on_the_results": {"notes": ["In this calculation it is a metal. The moment on Ti2 (0.11 μB) counts as induced, and not as a spin. Induced moments are by Hirshfeld's partitioning.", "All of one atom's couplings add up to: Ti3 +24.7 meV. The model fades them out between 12 and 24 Å, and each sum is of the faded ones, though the chief couplings are given whole.", "Cooled in UppASD, the model ends in a spiral with a period of about 42 Å, 0.08 meV per spin below this order. That gain is 0.7% of the cooled state's energy. In that state the Ti3–Ti3 pairs at 3.89 Å that are parallel in this order have a mean cosine of +0.45, and the Ti3–Ti3 pairs at 10.03 Å that are parallel in this order have a mean cosine of −0.11.", "In a classical Monte Carlo (UppASD) the cooled state orders at 48 K, against 96 K in mean field. Since that state isn't the collinear order that was calculated, only the mean-field figure, which is nearly the same for both, is given as a value. Moments this small change their size as they turn, which the model leaves out, so the temperatures may be wrong by a factor of two or more.", "The response is on a k-mesh of 540 points, with a smearing of 0.1 eV.", "A metal's distant couplings converge slowly. In our test on 142 metals of up to 16 atoms, by the force theorem, a k-mesh 1.5 times as fine, with the couplings faded out by 36 Å, changed the mean-field temperature by a median 1%. It changed those stiffnesses and magnon speeds that we would give as values by a median 3%, and one in ten by over 14%, and it reversed the order's stability against small turns in 9 of the metals.", "The remaining notes are on the crystal's structure and ground state.", "The magnetic order is undecided, since the lowest states are too close to rank with confidence. DFT often gives a metal weak moments that the real one lacks, so this one's may not be real."]}, "run_times": {"this_property": ["r²SCAN single point (10 atoms, 105 k-points, spin-polarised, light settings): 31 s on 4 vCPUs (Intel Xeon).", "r²SCAN single point with exchange couplings (10 atoms, 540 k-points, spin-polarised): 19 min on 16 vCPUs (Intel Xeon).", "UppASD, classical Heisenberg Monte Carlo temperature scan with the model's ground state (2 spins and 686 couplings per cell, supercells of some thousands of spins): 17 min on 2 vCPUs (AMD EPYC).", "Together these used 5.7 vCPU-hours."]}}